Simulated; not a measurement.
{"material": "amorphous SiO₂/largely crystalline HfO₂ with an oxide layer of 50% Ce and 50% Mg", "family": "dipole layers between amorphous silica and largely crystalline hafnia", "design": {"dopant": "Ce", "codopant": "Mg", "share": 50}, "added_cations_1e14_per_cm2": {"Ce": 3.63, "Mg": 3.63}, "method": "Learned potentials made this structure. NEP89 quenched the two films, and PET-MAD relaxed them, and then, with every mass set to 25 u, melted the middle of the stack at 5000 K, held it at 3200 K for 4.5 ps, cooled it to 1400 K in 9 ps and then to 100 K, and relaxed it. r²SCAN at 500 eV (PAW, Γ point, dipole correction) then relaxed it for up to 12 steps, towards 0.12 eV/Å. Atoms tagged 0 stayed where the potentials put them, and those tagged 2 moved as one body. The undoped stacks' and crystalline oxides' values were calculated beforehand in the DFT code, with the same PAW files. A threshold shift is the vacuum step of a blank, which is the same stack with a layer of HfO₂, less this stack's.", "check_against_measurements": "This method missed its check: for six elements, differences between mean shifts were 0.32 V off, where 0.25 was allowed and predicting no change gives 0.44. That supports a large change's direction, and not its size. The other quantities are unchecked. No measured shift was compared for Ce.", "limits": "There is no silicon channel, gate metal or fixed charge, and the layer was put at the interface by hand. The potentials have no explicit long-range electrostatics. PET-MAD's energies favour large dipoles more than r²SCAN's do, so it probably exaggerates differences between layers. The slab's free faces can set its gap. The melt's height is fixed by an assumed volume for each oxide, which the added thickness mostly repeats.", "note": "This is one small glass. Its step scatters from glass to glass by 0.6 to 1.2 V, depending on the layer, so only the mean of many is a prediction. A state's shares are as the DFT code divides it among the atoms, and another division would give other shares.", "zero_of_the_shifts": "The blank only adds HfO₂ to HfO₂, which should shift nothing, yet its vacuum step lies 0.26 ± 0.05 V from that of the stack with no layer, for an unknown cause. So the zero of these shifts is unsure by about that much, and those from the blank were mostly more negative than the measured ones.", "threshold_shift_of_all_cells_V": {"mean": -0.422, "standard_error": 0.064, "cells": 125, "mean_from_the_stack_with_no_layer": -0.147}, "r2SCAN": {"vacuum_step_hafnia_less_silica_eV": -1.69, "slab_gap_eV": 1.608, "highest_filled_state_shares": {"O": 0.94, "Si": 0.01, "Hf": 0.03, "Ce": 0.01, "Mg": 0.0}, "lowest_empty_state_shares": {"O": 0.03, "Si": 0.0, "Hf": 0.0, "Ce": 0.96, "Mg": 0.0}, "threshold_shift_V": -0.087, "largest_force_left_eV_per_angstrom": 0.045, "dopants": {"Ce": {"effective_coordination_number": 4.79, "oxygen_bond_angstrom": 2.227, "share_of_its_oxygens_on_Si": 0.47, "share_of_its_oxygens_on_Hf": 0.58}, "Mg": {"effective_coordination_number": 4.3, "oxygen_bond_angstrom": 2.04, "share_of_its_oxygens_on_Si": 0.62, "share_of_its_oxygens_on_Hf": 0.56}}, "Si_O_Si_bridges": 39, "oxygens_on_one_Si": 18, "O_O_bonds": 0}, "structure_from_the_learned_potentials": {"cell_angstrom": [10.5, 10.5, 29.0], "elements": "O O Si O Si Si Si O O O O Si O O O O O O O Si O Si O Si O Si Si O O Si O Si O O O O O Si O O Si O Si Si O O Si O O O O Si Si O O O Si O Si O O O O O O O O Si O Si Si O O O O O Hf O O Hf Hf Hf O O Hf O O O O O Hf O O Hf Hf Hf Hf O O O O O Hf O Hf O O O Hf O O O O O O O Hf Hf Hf Hf Hf O Hf Hf O O O O O O Hf O O Hf O O O Hf O O Hf O O O Ce O O Mg Ce O Ce O Ce Mg Mg O O Mg O O O O O O", "tags": "10101110010010010110101010010010010000111011101000000100111001110110001011212111111121122221121212111121122121122222111111212111111121111221111111111111111111111111", "positions_angstrom": [[3.425, 1.234, 9.89], [4.858, 1.587, 7.557], [4.925, 6.779, 9.461], [4.294, 5.002, 6.635], [0.405, 3.788, 11.71], [2.936, 10.481, 10.78], [4.596, 5.327, 14.119], [9.667, 4.363, 6.04], [8.791, 8.791, 8.183], [6.131, 9.064, 12.848], [9.619, 6.216, 7.703], [8.195, 3.984, 6.661], [3.985, 5.834, 10.389], [8.882, 0.385, 5.088], [7.023, 5.058, 6.304], [8.728, 0.45, 12.395], [2.601, 3.229, 5.824], [8.073, 1.108, 17.428], [7.887, 2.3, 10.54], [2.325, 1.642, 5.925], [1.986, 7.243, 11.434], [7.65, 1.052, 5.934], [3.723, 6.085, 12.946], [9.894, 7.629, 8.44], [8.915, 7.14, 12.672], [5.708, 5.776, 6.892], [1.197, 8.036, 6.164], [7.137, 5.135, 17.395], [0.794, 8.129, 7.761], [0.125, 5.529, 6.609], [5.795, 7.817, 10.381], [8.999, 10.402, 8.189], [2.305, 1.253, 7.528], [6.042, 6.026, 14.371], [0.942, 1.291, 5.182], [7.701, 0.554, 7.486], [5.988, 5.991, 8.48], [3.509, 1.893, 8.434], [9.247, 0.324, 9.724], [0.74, 6.688, 14.404], [2.849, 5.884, 11.576], [0.524, 9.231, 5.311], [9.738, 7.258, 14.08], [5.845, 9.191, 11.27], [9.998, 4.527, 12.847], [8.339, 3.732, 8.257], [0.241, 2.345, 15.845], [3.242, 3.494, 8.444], [4.696, 9.592, 7.0], [5.389, 7.23, 6.231], [7.774, 2.646, 5.882], [4.857, 0.524, 6.299], [4.173, 8.086, 6.908], [7.731, 4.857, 10.711], [3.883, 7.493, 8.402], [3.593, 0.827, 5.316], [8.506, 3.688, 9.898], [10.085, 1.152, 14.901], [0.953, 8.365, 10.876], [1.544, 5.079, 7.269], [6.196, 0.616, 5.401], [6.838, 10.315, 10.634], [0.568, 2.245, 12.159], [10.314, 7.597, 9.998], [0.556, 6.672, 5.543], [0.274, 9.199, 12.055], [1.858, 4.588, 11.574], [10.387, 0.167, 5.668], [2.803, 8.039, 6.048], [2.924, 4.26, 7.039], [8.171, 0.742, 10.884], [10.269, 0.291, 7.279], [5.027, 2.712, 20.621], [8.484, 1.078, 21.079], [6.078, 4.595, 22.088], [0.636, 1.667, 17.255], [1.803, 6.341, 23.065], [5.031, 6.392, 20.444], [5.454, 2.675, 16.468], [1.508, 9.915, 19.442], [7.034, 9.789, 17.309], [0.377, 0.455, 13.006], [1.471, 3.185, 15.138], [8.495, 8.071, 21.11], [9.488, 1.092, 22.842], [4.757, 4.291, 18.892], [5.146, 10.456, 17.728], [6.076, 1.094, 22.095], [8.274, 2.842, 23.189], [3.132, 8.093, 23.026], [6.966, 6.347, 21.47], [3.24, 1.244, 19.356], [1.217, 7.463, 17.088], [1.803, 9.838, 23.068], [4.048, 8.107, 21.221], [6.966, 2.844, 21.47], [1.591, 2.718, 18.929], [8.272, 6.337, 23.185], [7.362, 6.472, 19.476], [2.182, 9.927, 17.533], [1.527, 9.981, 14.512], [7.555, 9.715, 19.396], [9.49, 4.593, 22.83], [4.688, 3.732, 13.826], [5.525, 6.036, 18.372], [3.128, 1.091, 23.016], [0.051, 2.835, 22.126], [3.117, 8.383, 19.366], [6.966, 9.845, 21.473], [8.45, 4.656, 21.042], [2.65, 6.338, 21.166], [8.271, 9.839, 23.195], [0.05, 6.34, 22.129], [0.05, 9.838, 22.138], [6.075, 8.094, 22.096], [0.763, 4.588, 23.902], [3.968, 4.554, 21.108], [4.066, 1.038, 21.261], [4.783, 2.318, 18.331], [8.54, 4.677, 18.911], [1.703, 6.626, 18.887], [0.628, 1.175, 19.931], [9.488, 8.093, 22.838], [9.127, 8.045, 19.118], [3.13, 4.594, 23.014], [0.608, 8.116, 19.85], [7.43, 2.82, 19.451], [2.57, 9.884, 21.255], [7.063, 10.457, 15.339], [3.569, 5.229, 15.411], [3.943, 8.769, 17.46], [5.031, 9.834, 20.689], [0.762, 1.093, 23.912], [9.156, 1.348, 19.133], [9.931, 6.134, 18.758], [3.643, 6.641, 17.8], [1.903, 4.666, 19.165], [1.802, 2.84, 23.063], [0.762, 8.087, 23.91], [10.065, 9.9, 18.494], [3.601, 3.029, 15.402], [3.077, 2.815, 17.415], [8.454, 8.244, 17.175], [2.566, 2.951, 21.166], [0.378, 9.504, 16.285], [7.573, 3.369, 13.858], [1.902, 9.466, 10.064], [2.374, 6.78, 15.605], [7.781, 5.297, 12.811], [5.886, 7.879, 17.272], [3.725, 9.861, 13.882], [9.553, 3.452, 15.975], [7.514, 2.232, 15.489], [10.454, 4.782, 14.748], [7.38, 6.662, 16.097], [8.852, 6.118, 14.932], [3.864, 1.141, 14.721], [7.825, 9.631, 13.684], [9.974, 3.224, 18.929], [3.581, 8.406, 15.505], [2.378, 0.39, 12.242], [10.102, 3.806, 10.272], [9.457, 8.792, 14.579], [4.29, 9.709, 11.265]]}, "structure_after_r2SCAN": {"cell_angstrom": [10.5, 10.5, 29.0], "elements": "O O Si O Si Si Si O O O O Si O O O O O O O Si O Si O Si O Si Si O O Si O Si O O O O O Si O O Si O Si Si O O Si O O O O Si Si O O O Si O Si O O O O O O O O Si O Si Si O O O O O Hf O O Hf Hf Hf O O Hf O O O O O Hf O O Hf Hf Hf Hf O O O O O Hf O Hf O O O Hf O O O O O O O Hf Hf Hf Hf Hf O Hf Hf O O O O O O Hf O O Hf O O O Hf O O Hf O O O Ce O O Mg Ce O Ce O Ce Mg Mg O O Mg O O O O O O", "tags": "10101110010010010110101010010010010000111011101000000100111001110110001011212111111121122221121212111121122121122222111111212111111121111221111111111111111111111111", "positions_angstrom": [[3.439, 1.244, 9.886], [4.858, 1.587, 7.557], [4.923, 6.773, 9.448], [4.294, 5.002, 6.635], [0.379, 3.844, 11.663], [2.899, 10.48, 10.712], [4.549, 5.427, 14.053], [9.667, 4.363, 6.04], [8.791, 8.791, 8.183], [6.056, 9.103, 12.812], [9.619, 6.216, 7.703], [8.195, 3.984, 6.661], [3.992, 5.816, 10.371], [8.882, 0.385, 5.088], [7.023, 5.058, 6.304], [8.688, 0.483, 12.345], [2.601, 3.229, 5.824], [8.036, 1.232, 17.266], [7.844, 2.319, 10.504], [2.325, 1.642, 5.925], [2.0, 7.294, 11.342], [7.65, 1.052, 5.934], [3.678, 6.2, 12.895], [9.894, 7.629, 8.44], [8.844, 7.266, 12.564], [5.708, 5.776, 6.892], [1.197, 8.036, 6.164], [7.083, 5.307, 17.251], [0.794, 8.129, 7.761], [0.125, 5.529, 6.609], [5.795, 7.806, 10.377], [8.999, 10.402, 8.189], [2.305, 1.253, 7.528], [6.0, 6.115, 14.304], [0.942, 1.291, 5.182], [7.701, 0.554, 7.486], [5.988, 5.991, 8.48], [3.509, 1.893, 8.434], [9.234, 0.334, 9.722], [0.701, 6.804, 14.255], [2.83, 5.926, 11.522], [0.524, 9.231, 5.311], [9.702, 7.379, 13.95], [5.799, 9.198, 11.226], [9.945, 4.611, 12.756], [8.339, 3.732, 8.257], [0.15, 2.462, 15.74], [3.242, 3.494, 8.444], [4.696, 9.592, 7.0], [5.389, 7.23, 6.231], [7.774, 2.646, 5.882], [4.857, 0.524, 6.299], [4.173, 8.086, 6.908], [7.709, 4.882, 10.654], [3.883, 7.493, 8.402], [3.593, 0.827, 5.316], [8.491, 3.697, 9.877], [10.044, 1.233, 14.813], [0.932, 8.392, 10.825], [1.544, 5.079, 7.269], [6.196, 0.616, 5.401], [6.79, 10.331, 10.601], [0.545, 2.312, 12.145], [10.288, 7.589, 9.997], [0.556, 6.672, 5.543], [0.268, 9.217, 12.017], [1.832, 4.641, 11.54], [10.387, 0.167, 5.668], [2.803, 8.039, 6.048], [2.924, 4.26, 7.039], [8.124, 0.764, 10.837], [10.269, 0.291, 7.279], [4.982, 2.896, 20.464], [8.438, 1.257, 20.902], [6.029, 4.78, 21.922], [0.531, 1.818, 17.17], [1.754, 6.527, 22.899], [4.985, 6.584, 20.274], [5.386, 2.803, 16.329], [1.465, 10.106, 19.303], [6.971, 9.929, 17.18], [0.325, 0.503, 12.929], [1.383, 3.307, 15.049], [8.445, 8.249, 20.952], [9.44, 1.278, 22.677], [4.711, 4.467, 18.74], [5.086, 10.615, 17.574], [6.028, 1.28, 21.929], [8.226, 3.028, 23.023], [3.084, 8.278, 22.86], [6.917, 6.533, 21.304], [3.19, 1.399, 19.211], [1.145, 7.636, 16.95], [1.755, 10.024, 22.902], [4.009, 8.299, 21.071], [6.918, 3.029, 21.304], [1.546, 2.911, 18.831], [8.224, 6.522, 23.019], [7.326, 6.653, 19.316], [2.125, 10.097, 17.381], [1.493, 10.082, 14.423], [7.492, 9.853, 19.239], [9.441, 4.778, 22.664], [4.616, 3.841, 13.724], [5.468, 6.21, 18.221], [3.08, 1.276, 22.85], [0.003, 3.02, 21.96], [3.071, 8.582, 19.218], [6.918, 10.03, 21.307], [8.401, 4.838, 20.876], [2.602, 6.539, 21.002], [8.223, 10.024, 23.03], [0.002, 6.526, 21.963], [0.002, 10.024, 21.972], [6.027, 8.28, 21.931], [0.715, 4.773, 23.737], [3.904, 4.742, 20.929], [4.026, 1.216, 21.112], [4.719, 2.484, 18.192], [8.495, 4.86, 18.755], [1.652, 6.804, 18.77], [0.573, 1.358, 19.808], [9.44, 8.278, 22.672], [9.087, 8.209, 18.976], [3.082, 4.78, 22.849], [0.562, 8.296, 19.72], [7.392, 3.0, 19.272], [2.536, 10.063, 21.104], [6.992, 10.574, 15.2], [3.518, 5.344, 15.338], [3.88, 8.94, 17.333], [4.993, 10.021, 20.522], [0.714, 1.278, 23.746], [9.133, 1.546, 18.958], [9.904, 6.302, 18.618], [3.573, 6.818, 17.672], [1.889, 4.851, 19.078], [1.754, 3.025, 22.897], [0.713, 8.273, 23.744], [10.02, 10.069, 18.368], [3.517, 3.142, 15.286], [3.006, 2.984, 17.299], [8.416, 8.407, 17.028], [2.516, 3.127, 20.998], [0.303, 9.644, 16.186], [7.491, 3.438, 13.689], [1.842, 9.504, 9.985], [2.317, 6.914, 15.478], [7.737, 5.394, 12.713], [5.827, 8.041, 17.118], [3.694, 9.954, 13.779], [9.443, 3.553, 15.827], [7.425, 2.333, 15.341], [10.403, 4.898, 14.643], [7.326, 6.805, 15.947], [8.823, 6.246, 14.816], [3.782, 1.257, 14.628], [7.762, 9.688, 13.598], [9.948, 3.429, 18.792], [3.53, 8.532, 15.376], [2.333, 0.422, 12.159], [10.088, 3.816, 10.227], [9.42, 8.91, 14.463], [4.231, 9.674, 11.198]]}, "run_times": ["melt and quench of 2 cells with the learned potential PET-MAD, 64 runs (164 atoms): 2,116 to 5,305 s each on 4 vCPUs (AMD EPYC, Intel Xeon).", "r²SCAN relaxation, 128 runs (164 atoms): 418 to 20,547 s each on 16 vCPUs (AMD EPYC, Intel Xeon).", "HSE06 single point, 4 runs (164 atoms): 503 to 865 s each on 16 vCPUs (AMD EPYC, Intel Xeon)."]}